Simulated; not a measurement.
{"formula": "Hf0.37Zr0.63Se2", "space_group": "P-3m1", "property": "random alloy", "of": {"alloy": "Hf1-xZrxSe2", "x": 0.63}, "method": {"name": "r²SCAN+rVV10 on a special quasirandom cell of 81 atoms, at 0 K and without the entropy of mixing; the gap is HSE06's without spin–orbit coupling, self-consistent on one k-point, plus what a dense mesh adds in the end members, and with degenerate band edges averaged", "program": "The DFT code, and icet 4.0 for the arrangement", "known_error": "In our tests on 150 semiconductors to which it gave 1 to 4 eV, HSE06 missed the measured gap by 0.3 eV on average, and was up to about 1 eV too narrow in ionic ones; in 15 alloys, mostly of tetrahedral semiconductors, its bowing was 0.2 eV off on average."}, "notes": ["The gap with spin–orbit coupling is HSE06's, less the 0.16 eV that the coupling takes from the end members' gaps in r²SCAN+rVV10, in proportion.", "The distances are means over each shared site's 6 nearest atoms.", "The formation energy is relative to hcp Hf, ω-Zr (lower in r²SCAN+rVV10 than its usual form) and trigonal Se.", "Our list of phases has no other structure of this formula, so none was compared."], "values": {"band_gap_eV": 1.02, "band_gap_with_spin_orbit_eV": 0.86, "gap_type": "indirect", "valence_top_at": "Γ", "conduction_bottom_at": "L", "least_direct_gap_at_the_points_calculated_eV": 1.93, "bowing_at_this_x_eV": 0.08, "end_members_gaps_in_this_structure_eV": {"HfSe2": 1.16, "ZrSe2": 0.96}, "mixing_energy_meV_per_atom": 0.4, "interaction_parameter_eV_per_shared_site": 0.005, "formation_energy_eV_per_atom": -1.56, "density_g_per_cm3": 6.12, "volume_Å3_per_atom": 25.46, "volume_above_vegards_law_percent": 0.0, "mean_nearest_neighbour_distances_Å": {"Hf–Se": 2.67, "Zr–Se": 2.69}}, "structure": {"cell": {"a": 3.775, "c": 6.191}, "sites": [[{"Hf": 0.37, "Zr": 0.63}, "1a", 0, 0, 0], ["Se", "2d", "1/3", "2/3", 0.2528]], "relaxed_in": "r²SCAN+rVV10", "starting_structure": "one between the relaxed HfSe2 and ZrSe2, both begun in the structure of HfSe2, which is a calculated one from the Materials Project"}, "ground_state": {"method": "r²SCAN+rVV10", "program": "dft", "energy_above_hull_meV_per_atom": 0}, "notes_on_the_results": {"notes": ["The structure is the supercell's average, in HfSe2's symmetry, and the atoms lie up to 0.03 Å from its sites. A learned potential took the relaxation's first steps, and DFT finished it."]}, "run_times": {"this_property": ["r²SCAN+rVV10 single point, 7 runs (3 atoms): from 4 s (196 k-points) to 7 s (216 k-points) on 4 vCPUs, summing to 42 s.", "r²SCAN+rVV10 relaxation, 4 runs (3 atoms): from 8 s (576 k-points, 2 steps) to 17 s (600 k-points, 3 steps) on 4 vCPUs, summing to 48 s.", "r²SCAN+rVV10 relaxation (81 atoms, 2×2×2 k-mesh, 7 steps): 3.4 min on 16 vCPUs (AMD EPYC).", "r²SCAN+rVV10 single point with band energies, 8 runs (3 atoms): from 4 s (27 k-points, bands at 3 k-points) to 12 s (320 k-points, bands at 207 k-points) on 4 vCPUs, summing to 58 s.", "r²SCAN+rVV10 single point with band energies (81 atoms, 1 k-point, bands at 7 k-points): 75 s on 16 vCPUs (AMD EPYC).", "r²SCAN+rVV10+SOC single point with band energies, 3 runs (3 atoms): from 5 s (196 k-points, bands at 10 k-points) to 8 s (27 k-points, bands at 3 k-points) on 4 vCPUs (AMD EPYC), summing to 19 s.", "r²SCAN+rVV10+SOC single point with band energies (3 atoms, 196 k-points, with a search for the band edges over many further k-points): 3 s on 16 vCPUs (AMD EPYC).", "The learned potential PET-MAD, first guess at the structure, which DFT may not use (3 atoms): 14 s on 4 vCPUs (AMD EPYC).", "The learned potential PET-MAD, relaxations of the shaken end members, with the choice of their supercell (81 atoms): 29 s on 4 vCPUs (Intel Xeon).", "HSE06 single point with band energies, 4 runs (3 atoms, bands at 3 k-points): from 10 s (240 k-points) to 16 s (243 k-points) on 16 vCPUs (AMD EPYC), summing to 53 s.", "icet and the learned potential PET-MAD, search for a special quasirandom structure, and its relaxation to start DFT from (81 atoms): 23 s on 4 vCPUs (AMD EPYC).", "HSE06 single point with unfolded bands (81 atoms, 1 k-point, bands at 3 k-points): 33 min on 32 vCPUs (AMD EPYC).", "Together these used 19 vCPU-hours.", "Of these, the runs added for a random alloy's supercell (methods run: r²SCAN+rVV10, a learned potential, HSE06, r²SCAN+rVV10+SOC) used 19 vCPU-hours.", "A calculation may also rest on runs that weren't added for it.", "Its runs, timed or not, include those on its pure end members."]}}